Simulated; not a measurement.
{"formula": "C11H5AuCl2F5N", "space_group": "P-1", "property": "relaxed structure and formation energy", "method": {"name": "r²SCAN+rVV10", "program": "dft", "known_error": "On molecular and organic crystals with hydrogen in our tests, none with a Hubbard U, it put 14 formation energies 0.1 eV per atom below their measured enthalpies, and made volumes 5% too small, on average. Its competing phases and elements may have used any of our builds. Put on one zero, their energies agreed within 0.13 meV per atom in nine of ten, but about one magnetic run in fifty ended in another state."}, "notes": ["The values with spin–orbit coupling rest on a further run, with no atom moved. All the others leave it out.", "The hull is built from a list of measured and predicted phases of these elements, in the same method. Most of those were relaxed by a learned potential and then loosely by DFT, which in a few left the potential's cell as it was.", "In our tests the cohesive energies of 22 transition metals missed by 0.4 eV per atom on average, and a compound carries its elements' errors in proportion.", "The formation energy leaves out zero-point energy, which matters with so much hydrogen.", "The cohesive energy is relative to free atoms, and not to free molecules.", "An organic compound can lie far above the hull and still keep, since its bonds change only over high barriers.", "The groups are judged by their atoms' distances, and leave out bonds to metals.", "A label such as H1 counts that element's sites, in the structure's order.", "The formation energy is relative to N₂ molecules, H₂ molecules, fcc Au, graphite, Cl₂ molecules and F₂ molecules.", "Our list of phases has no other structure of this formula, so none was compared.", "In a crystal of molecules, the gap in r²SCAN+rVV10 was typically 35 to 45% narrower than by G₀W₀ in our tests."], "values": {"formation_energy_eV_per_atom": -0.422, "energy_above_hull_meV_per_atom": 318, "cohesive_energy_eV_per_atom": 4.91, "band_gap_eV": 2.44, "gap_is_direct": true, "least_direct_gap_eV": 2.44, "density_g_per_cm3": 2.69, "volume_Å3_per_atom": 12.71, "magnetic_order": "none", "formation_energy_with_spin_orbit_eV_per_atom": -0.424, "band_gap_with_spin_orbit_eV": 2.42, "least_direct_gap_with_spin_orbit_eV": 2.42, "covalent_groups_of_non_metals_per_formula_unit": {"C5H5N": 1, "C6F5": 1}, "dimensions_of_bonding": 0, "is_polar": false, "nearest_neighbours_Å": {"H–C": 1.08, "C–F": 1.33, "N–C": 1.34, "C–C": 1.38, "Au–C": 2.01, "Au–Cl": 2.29}, "neighbours": {"N": "2 C at 1.34 Å (120° apart) and 1 Au at 2.13 Å", "H1, H2, H3, H4 and H5": "1 C at 1.08 Å", "Au": "1 C at 2.01 Å, 1 N at 2.13 Å and 2 Cl at 2.29 Å [AuCNCl₂ square]", "C1, C3 and C4": "1 H at 1.08 Å and 2 C at 1.38 to 1.39 Å (C–C–C 119°)", "C2 and C6": "1 H at 1.08 Å, 1 N at 1.34 Å and 1 C at 1.38 Å (N–C–C 121°)", "C5, C7, C9, C10 and C11": "1 F at 1.33 to 1.34 Å and 2 C at 1.38 to 1.39 Å", "C8": "2 C at 1.39 Å (117° apart) and 1 Au at 2.01 Å", "Cl1 and Cl2": "1 Au at 2.29 Å", "F1, F2, F3, F4 and F5": "1 C at 1.33 to 1.34 Å"}, "lowest_mixture_of_other_formulas": [{"formula": "C", "share_of_atoms": 0.403}, {"formula": "NH4AuCl3", "space_group": "P-1", "share_of_atoms": 0.24, "formation_energy_eV_per_atom": -0.619, "structure_is_from": "Alexandria"}, {"formula": "CF4", "space_group": "C2/c", "share_of_atoms": 0.183, "formation_energy_eV_per_atom": -2.036, "structure_is_from": "the Materials Project"}, {"formula": "NH4(HF)3F", "space_group": "R3c", "share_of_atoms": 0.16, "formation_energy_eV_per_atom": -1.365, "structure_is_from": "the Materials Project"}, {"formula": "Au", "share_of_atoms": 0.013}], "energy_above_that_mixture_meV_per_atom": 318}, "structure": {"cell": {"a": 7.505, "b": 7.643, "c": 12.829, "alpha": 82.63, "beta": 75.56, "gamma": 63.09}, "sites": [["N", "2i", 0.1756, 0.2272, 0.1379], ["H", "2i", 0.0053, 0.0833, 0.1257], ["H", "2i", 0.0091, 0.191, 0.4453], ["H", "2i", 0.1112, 0.9435, 0.677], ["H", "2i", 0.2411, 0.3489, 0.3622], ["H", "2i", 0.3382, 0.37, 0.1625], ["Au", "2i", 0.2637, 0.2515, 0.9679], ["C", "2i", 0.0114, 0.8732, 0.7085], ["C", "2i", 0.052, 0.1413, 0.1811], ["C", "2i", 0.0564, 0.2007, 0.3587], ["C", "2i", 0.1852, 0.2884, 0.3131], ["C", "2i", 0.2356, 0.2634, 0.7391], ["C", "2i", 0.2413, 0.3002, 0.2021], ["C", "2i", 0.2973, 0.2707, 0.6279], ["C", "2i", 0.3485, 0.273, 0.807], ["C", "2i", 0.4098, 0.6989, 0.3518], ["C", "2i", 0.4761, 0.2888, 0.5821], ["C", "2i", 0.4739, 0.7073, 0.2408], ["Cl", "2i", 0.238, 0.5577, 0.9834], ["Cl", "2i", 0.2944, 0.9444, 0.948], ["F", "2i", 0.0614, 0.2467, 0.7783], ["F", "2i", 0.1853, 0.2606, 0.5644], ["F", "2i", 0.2377, 0.6798, 0.3954], ["F", "2i", 0.3559, 0.6974, 0.1816], ["F", "2i", 0.4621, 0.7053, 0.5249]], "relaxed_in": "r²SCAN+rVV10", "before_relaxation": {"source": "a measured one from the Crystallography Open Database", "space_group": "P-1", "cell": {"a": 7.567, "b": 7.706, "c": 12.993, "alpha": 82.37, "beta": 74.58, "gamma": 65.73}, "sites": [["N", "2i", 0.1808, 0.2344, 0.1312], ["H", "2i", 0.0099, 0.0918, 0.1393], ["H", "2i", 0.0311, 0.1984, 0.4277], ["H", "2i", 0.0911, 0.927, 0.6784], ["H", "2i", 0.2424, 0.3546, 0.3445], ["H", "2i", 0.3338, 0.3714, 0.1612], ["Au", "2i", 0.2662, 0.2521, 0.9652], ["C", "2i", 0.0039, 0.8678, 0.7097], ["C", "2i", 0.056, 0.1455, 0.181], ["C", "2i", 0.0674, 0.2085, 0.3536], ["C", "2i", 0.1947, 0.3007, 0.3039], ["C", "2i", 0.2352, 0.2581, 0.741], ["C", "2i", 0.2485, 0.3107, 0.1939], ["C", "2i", 0.2921, 0.266, 0.6309], ["C", "2i", 0.3493, 0.2652, 0.8061], ["C", "2i", 0.4118, 0.7079, 0.3557], ["C", "2i", 0.4717, 0.2799, 0.5819], ["C", "2i", 0.4728, 0.7159, 0.247], ["Cl", "2i", 0.2433, 0.5547, 0.9711], ["Cl", "2i", 0.2938, 0.9498, 0.9527], ["F", "2i", 0.0606, 0.2413, 0.7845], ["F", "2i", 0.1795, 0.2521, 0.5705], ["F", "2i", 0.2387, 0.6892, 0.4033], ["F", "2i", 0.352, 0.7034, 0.1903], ["F", "2i", 0.4676, 0.7146, 0.5254]]}}, "measured": ["Measured at 120 K: a = 7.567 Å, b = 7.706 Å, c = 12.993 Å, α = 82.37°, β = 74.58° and γ = 65.73° (Bojan et al., Organometallics, 2011; COD 4065050). The relaxed volume is 4.5% smaller. In the measured cell, the relaxed fractional coordinates put every atom but H within 0.17 Å of its measured place, and every H within 0.26 Å. A measured place of H is often rough, above all where it was found with X-rays, which hardly see H and put it too near the atom that it is bonded to."], "notes_on_the_results": {"notes": ["DFT reaches this structure both by itself and after a learned potential has taken the relaxation's first steps. No distortion of lower symmetry was looked for, except any that an order of spins or orbitals brings, so the crystal may be unstable against one.", "The strongest bonds, judged by their lengths, form separate AuC₁₁NH₅Cl₂F₅ groups, and the shortest contact between those is H–F at 2.36 Å. Between atoms other than H it is F–F at 2.88 Å.", "No moments survive from a start with parallel spins.", "The band gap is direct, at the zone-boundary point k = (0, 0, 0.5). The valence bands are as high at Γ, to within 0.01 eV. Here k is in the reciprocal axes of the conventional cell."]}, "run_times": {"relaxation_and_ground_state": ["The learned potential PET-MAD, first guess at the structure, which DFT may not use (50 atoms): 23 s on 4 vCPUs (Intel Xeon).", "r²SCAN+rVV10 single point, 3 runs (50 atoms): from 14 s (18 k-points, spin-polarised) to 22 s (12 k-points) on 16 vCPUs, summing to 53 s.", "r²SCAN+rVV10 relaxation, 5 runs (50 atoms): from 10 s (18 k-points, 2 steps) to 69 s (75 k-points, 2 steps) on 16 vCPUs, summing to 2.7 min.", "r²SCAN+rVV10 single point with band energies, 2 runs (50 atoms, 18 k-points): 24 s (bands at 89 k-points) and 26 s (bands at 30 k-points) on 16 vCPUs.", "r²SCAN+rVV10+SOC single point with band energies (50 atoms, 12 k-points, bands at 13 k-points): 68 s on 16 vCPUs (Intel Xeon).", "Together these used 91 vCPU-minutes."]}}